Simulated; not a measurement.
{"formula": "HgAsP", "space_group": "P1", "property": "refractive index and optical absorption", "method": {"name": "r²SCAN by independent particles, moved to HSE06's gap, without excitons, local fields, phonons or spin–orbit coupling", "program": "dft", "known_error": "In our tests on 54 crystals with direct gaps over 1.2 eV, it missed the refractive index measured below the gap by 3% on average, while Abbe numbers were about a quarter too high, and absorption near the edge was often only half the measured."}, "notes": ["If p, d or f levels of Hg form a band edge, spin–orbit coupling mixes them, which can brighten a weak or forbidden transition, though not one that parity forbids, and can shrink the spread between polarisations.", "Coordinates of k are in the reciprocal axes of the conventional cell."], "caution": "Some of these results are doubtful; see the notes after them.", "values": {"refractive_index_at_long_wavelengths": 4.29, "electronic_permittivity": 18.4, "refractive_index_at_589_nm": 4.47, "refractive_index_at_589_nm_by_polarisation": {"at 50° from b": 4.06, "at 33° from c": 4.2, "at 58° from c": 5.1}, "birefringence_at_long_wavelengths": 0.363, "birefringence_at_589_nm": 1.034, "abbe_number": null, "onset_of_direct_absorption_at_1_per_μm_eV": 0.79, "onset_above_band_gap_eV": 0.32, "onset_of_direct_absorption_at_10_per_μm_eV": 1.33, "direct_absorption_at_589_nm_per_μm": 53, "efficiency_of_an_ideal_solar_cell_0.5_μm_thick_by_direct_absorption_percent": 11.2}, "structure": {"cell": {"a": 4.883, "b": 5.065, "c": 6.478, "alpha": 73.37, "beta": 75.66, "gamma": 72.63}, "sites": [["Hg", "1a", 0, 0, 0], ["Hg", "1a", 0.4805, 0.4806, 0.0068], ["As", "1a", 0.6725, 0.7493, 0.3353], ["As", "1a", 0.6965, 0.9889, 0.6137], ["P", "1a", 0.0011, 0.3004, 0.4091], ["P", "1a", 0.2326, 0.3051, 0.6615]], "relaxed_in": "r²SCAN", "starting_structure": "a calculated one from the Alexandria database"}, "ground_state": {"method": "r²SCAN", "program": "dft", "energy_above_hull_meV_per_atom": 83, "magnetic_order": "none"}, "notes_on_the_results": {"notes": ["Every transition is moved up by 0.17 eV, which makes the least direct gap 0.64 eV, as in HSE06. The band gap in HSE06 is 0.48 eV, and without phonons nothing is absorbed between the two.", "The transition across r²SCAN's least direct gap, at a point near k = (0.41, 0.41, 0.51), is weak: its Kane energy 2|p|²/m is 0.66 eV, as a mean over polarisations. The first transition at that point whose mean Kane energy is 1 eV or more lies 0.95 eV higher.", "Some polarisation reaches 1 per μm at 0.69 eV, and at 1.10 eV all of them do, a spread of 0.41 eV. The first polarisation lies at 10° from b and the last at 52° from c, 71° apart.", "Up to 8 eV, the mean ε₂, smoothed by 0.1 eV, has a peak of 22 at 2.1 eV.", "Light of 589 nm lies above the direct gap, so the index there is the real part of a complex one, which we haven't tested and which can change fast with the wavelength. The mean index doesn't rise from 656 nm to 486, where it is 4.85 and 3.70, so it has no Abbe number.", "Sunlight (AM1.5G) offers 66.8 mA/cm² above the band gap of 0.48 eV, of which a film 500 nm thick on a mirror, with no reflection at its front, absorbs 56.3 by direct transitions. With only the radiative loss of a perfect absorber with that gap, a film's efficiency would be 11.2%.", "Spin–orbit coupling, which is left out, narrows the least direct gap by 0.11 eV, and may move the onsets by as much.", "The onsets share the error of HSE06's gap. In our tests on 27 semiconductors to which it gave under 1 eV, HSE06 missed the measured gap by 0.2 eV on average.", "The remaining notes are on the crystal's structure and ground state.", "In r²SCAN, a gap as narrow as this crystal's is often half the real one, or less."]}, "run_times": {"this_property": ["HSE06 single point with band energies (6 atoms, 120 k-points, bands at 9 k-points): 31 s on 16 vCPUs (AMD EPYC).", "r²SCAN single point with independent-particle optics (6 atoms, 245 k-points, 68 bands, k·p interpolation between the k-points): 73 s on 4 vCPUs (AMD EPYC).", "r²SCAN single point with independent-particle optics (6 atoms, 245 k-points, 1 k-point for the optics, 9 empty bands): 41 s on 4 vCPUs (AMD EPYC).", "Together these used 16 vCPU-minutes."]}}